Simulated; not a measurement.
{"material": "Al₀.₇₅Ga₀.₂₅Sb/Zn₀.₉₃₇₅Mg₀.₀₆₂₅Se₀.₁₈₇₅Te₀.₈₁₂₅ on GaSb(110)", "family": "junctions between semiconductors of different families", "design": {"substrate": "GaSb", "face": "110", "first": "Al0.75Ga0.25Sb", "second": "Zn0.9375Mg0.0625Se0.1875Te0.8125"}, "junction": "Al₀.₇₅Ga₀.₂₅Sb/Zn₀.₉₃₇₅Mg₀.₀₆₂₅Se₀.₁₈₇₅Te₀.₈₁₂₅ on GaSb(110)", "substrate": "GaSb", "face": "110", "method": "VASP. Each layer is strained to the substrate's lattice and relaxed in r²SCAN+rVV10. Its band edges are HSE06's, plus the shift that spin–orbit coupling gives the valence edge in r²SCAN. A superlattice of the two, relaxed in r²SCAN, lines them up. An alloy's conduction edge is the centre of its lowest unfolded valley. Its valence edge comes from the centre of its cell's three top levels, split again by the standard three-band formula, with its parents' calculated splitting under this strain and the cell's own strength of spin–orbit coupling.", "check_against_measurements": {"summary": "Against 14 measured junctions between families, the barrier for holes missed by 0.38 eV on average and by up to 0.75. Ten have germanium or its tin alloy as one side, six of them from one laboratory, and all ten steps came out too large in size. Only two join a III–V to a II–VI, and both came out about 0.2 eV too small. The other two, with silicon and copper chloride, came out 0.6 eV too small, and silicon-rich layers were left out of these rules after that was seen. Ten were measured on (001), where the offset depends on the interface's make-up, and all were calculated on (110). Barriers for electrons missed by 0.34 on average, their changes were no better than predicting none, and the gaps weren't scored.", "properties": {"barrier for holes": {"bar": "missed, with values 0.38 eV off on average against a bar of 0.34, though its error in a change is 0.17 where predicting no change has 0.49", "least_change_taken_as_resolved": "0.65 eV"}}, "failed": {"barrier for electrons": "an error in a change of 0.34 eV, against a bar of 0.17 and 0.33 for predicting no change"}}, "limits": "The atoms are at rest and the interfaces abrupt. Each layer is taken as coherent and uniform, whether or not it could be grown so. This method's gaps are mostly too small, by up to about 0.3 eV in cubic III–V compounds, 0.5 in cubic II–VI ones and 0.9 in ZnO, so it can close a narrow gap that is really open. Real interfaces between families mix and dope each other, which is left out. Against the centre of the top levels in cells of 256 atoms, in r²SCAN without spin–orbit coupling, an alloy's valence edge was mostly within 0.04 eV, but up to 0.12 too low in alloys of very unlike anions, whose highest, partly localised level lay up to 0.18 above it. The small cell also mixes the valleys, so the conduction edge can lie 0.3 eV above the cell's lowest level, and is then uncertain by about 0.1.", "definition": "A barrier is the step in energy that a carrier meets in passing from the first layer into the second, as the mean of the superlattice's two interfaces. For electrons it is the second layer's conduction edge less the first's, and for holes the first layer's valence edge less the second's.", "barriers_eV": {"HSE06": {"electrons": -0.241, "holes": 0.681}, "HSE06 with spin–orbit coupling": {"electrons": -0.241, "holes": 0.673}}, "alignment_as_calculated": "of type II, with electrons in the second layer and holes in the first, whose edges lie 1.10 eV apart, though its smaller barrier is near enough to zero for the method's error to change the type", "first_layer": {"material": "Al0.75Ga0.25Sb", "cell": "one special quasirandom structure of 32 atoms", "unstrained_a_by_Vegards_law_A": 6.151, "mean_strain_in_plane_percent": -0.68, "strain_along_growth_axis_percent": 0.45, "mean_tensile_stress_in_plane_GPa": -0.8, "mean_bond_lengths_A": {"Al–Sb": 2.659, "Ga–Sb": 2.646}, "band_gap_eV": {"HSE06": 1.539, "HSE06 with spin–orbit coupling": 1.339}, "HSE06_valleys_above_conduction_edge_eV": {"Δ": [0.05, 0.05, 0.0], "L": [0.15, 0.15, 0.04, 0.05], "X": [0.11, 0.11, 0.05], "Γ": [0.31]}, "splitting_of_top_two_valence_bands_from_its_parents_under_this_strain_eV": 0.058, "small_cells_own_highest_level_above_the_valence_edge_eV": -0.002, "structure_before_relaxing": {"cell_A": [[8.639, 0.0, 0.0], [0.0, 12.218, 0.0], [0.0, 0.0, 8.735]], "symbols": ["Al", "Sb", "Al", "Sb", "Al", "Sb", "Al", "Sb", "Al", "Sb", "Al", "Sb", "Ga", "Sb", "Ga", "Sb", "Al", "Sb", "Al", "Sb", "Ga", "Sb", "Al", "Sb", "Al", "Sb", "Al", "Sb", "Ga", "Sb", "Al", "Sb"], "positions_A": [[0.0, 0.0, 1.092], [0.0, 1.527, 3.276], [2.16, 3.054, 3.276], [2.16, 4.582, 1.092], [0.0, 0.0, 5.459], [0.0, 1.527, 7.643], [2.16, 3.054, 7.643], [2.16, 4.582, 5.459], [0.0, 6.109, 1.092], [0.0, 7.636, 3.276], [2.16, 9.164, 3.276], [2.16, 10.691, 1.092], [0.0, 6.109, 5.459], [0.0, 7.636, 7.643], [2.16, 9.164, 7.643], [2.16, 10.691, 5.459], [4.32, 0.0, 1.092], [4.32, 1.527, 3.276], [6.48, 3.054, 3.276], [6.48, 4.582, 1.092], [4.32, 0.0, 5.459], [4.32, 1.527, 7.643], [6.48, 3.054, 7.643], [6.48, 4.582, 5.459], [4.32, 6.109, 1.092], [4.32, 7.636, 3.276], [6.48, 9.164, 3.276], [6.48, 10.691, 1.092], [4.32, 6.109, 5.459], [4.32, 7.636, 7.643], [6.48, 9.164, 7.643], [6.48, 10.691, 5.459]]}, "structure_after_relaxing": {"cell_A": [[8.639, 0.0, 0.0], [0.0, 12.218, 0.0], [0.0, 0.0, 8.738]], "symbols": ["Al", "Sb", "Al", "Sb", "Al", "Sb", "Al", "Sb", "Al", "Sb", "Al", "Sb", "Ga", "Sb", "Ga", "Sb", "Al", "Sb", "Al", "Sb", "Ga", "Sb", "Al", "Sb", "Al", "Sb", "Al", "Sb", "Ga", "Sb", "Al", "Sb"], "positions_A": [[0.002, 0.001, 1.089], [0.002, 1.522, 3.278], [2.162, 3.062, 3.283], [2.162, 4.572, 1.092], [0.001, 0.006, 5.465], [-0.0, 1.526, 7.644], [2.162, 3.063, 7.639], [2.16, 4.592, 5.461], [0.003, 6.116, 1.091], [0.0, 7.627, 3.288], [2.163, 9.163, 3.284], [2.16, 10.671, 1.084], [0.003, 6.12, 5.464], [0.008, 7.636, 7.635], [2.163, 9.164, 7.638], [2.166, 10.686, 5.47], [4.318, -0.0, 1.089], [4.318, 1.514, 3.287], [6.478, 3.063, 3.283], [6.478, 4.576, 1.09], [4.316, 0.0, 5.464], [4.32, 1.518, 7.635], [6.477, 3.064, 7.639], [6.48, 4.596, 5.463], [4.317, 6.115, 1.091], [4.32, 7.623, 3.285], [6.477, 9.165, 3.284], [6.48, 10.678, 1.092], [4.317, 6.119, 5.464], [4.313, 7.631, 7.638], [6.477, 9.169, 7.637], [6.472, 10.694, 5.46]]}}, "second_layer": {"material": "Zn0.9375Mg0.0625Se0.1875Te0.8125", "cell": "one special quasirandom structure of 32 atoms", "unstrained_a_by_Vegards_law_A": 6.026, "mean_strain_in_plane_percent": 1.38, "strain_along_growth_axis_percent": -1.0, "mean_tensile_stress_in_plane_GPa": 1.3, "mean_bond_lengths_A": {"Mg–Se": 2.581, "Mg–Te": 2.767, "Zn–Se": 2.504, "Zn–Te": 2.647}, "band_gap_eV": {"HSE06": 1.979, "HSE06 with spin–orbit coupling": 1.771}, "HSE06_valleys_above_conduction_edge_eV": {"Γ": [0.0], "L": [0.59, 0.63, 0.77, 0.8], "X": [1.07, 1.06, 0.99], "Δ": [1.05, 1.04, 1.05]}, "splitting_of_top_two_valence_bands_from_its_parents_under_this_strain_eV": 0.104, "small_cells_own_highest_level_above_the_valence_edge_eV": 0.014, "structure_before_relaxing": {"cell_A": [[8.639, 0.0, 0.0], [0.0, 12.218, 0.0], [0.0, 0.0, 8.452]], "symbols": ["Zn", "Se", "Zn", "Te", "Zn", "Te", "Zn", "Te", "Zn", "Se", "Zn", "Te", "Zn", "Te", "Zn", "Te", "Zn", "Te", "Zn", "Te", "Mg", "Te", "Zn", "Te", "Zn", "Te", "Zn", "Te", "Zn", "Te", "Zn", "Se"], "positions_A": [[0.0, 0.0, 1.057], [0.0, 1.527, 3.17], [2.16, 3.054, 3.17], [2.16, 4.582, 1.057], [0.0, 0.0, 5.283], [0.0, 1.527, 7.396], [2.16, 3.054, 7.396], [2.16, 4.582, 5.283], [0.0, 6.109, 1.057], [0.0, 7.636, 3.17], [2.16, 9.164, 3.17], [2.16, 10.691, 1.057], [0.0, 6.109, 5.283], [0.0, 7.636, 7.396], [2.16, 9.164, 7.396], [2.16, 10.691, 5.283], [4.32, 0.0, 1.057], [4.32, 1.527, 3.17], [6.48, 3.054, 3.17], [6.48, 4.582, 1.057], [4.32, 0.0, 5.283], [4.32, 1.527, 7.396], [6.48, 3.054, 7.396], [6.48, 4.582, 5.283], [4.32, 6.109, 1.057], [4.32, 7.636, 3.17], [6.48, 9.164, 3.17], [6.48, 10.691, 1.057], [4.32, 6.109, 5.283], [4.32, 7.636, 7.396], [6.48, 9.164, 7.396], [6.48, 10.691, 5.283]]}, "structure_after_relaxing": {"cell_A": [[8.639, 0.0, 0.0], [0.0, 12.218, 0.0], [0.0, 0.0, 8.437]], "symbols": ["Zn", "Se", "Zn", "Te", "Zn", "Te", "Zn", "Te", "Zn", "Se", "Zn", "Te", "Zn", "Te", "Zn", "Te", "Zn", "Te", "Zn", "Te", "Mg", "Te", "Zn", "Te", "Zn", "Te", "Zn", "Te", "Zn", "Te", "Zn", "Se"], "positions_A": [[-0.016, 0.071, 1.146], [-0.018, 1.511, 3.182], [2.048, 2.961, 3.162], [2.12, 4.613, 1.087], [-0.084, -0.008, 5.185], [-0.032, 1.52, 7.365], [2.114, 3.068, 7.378], [2.122, 4.599, 5.236], [-0.016, 6.192, 1.154], [-0.017, 7.653, 3.169], [2.045, 9.059, 3.15], [2.124, 10.712, 1.088], [-0.003, 6.179, 5.18], [-0.002, 7.649, 7.383], [2.146, 9.16, 7.398], [2.054, 10.646, 5.239], [4.318, -0.01, 1.075], [4.329, 1.575, 3.148], [6.586, 2.976, 3.159], [6.516, 4.611, 1.095], [4.453, -0.186, 5.259], [4.316, 1.574, 7.407], [6.486, 3.091, 7.394], [6.509, 4.602, 5.24], [4.333, 6.103, 1.073], [4.333, 7.686, 3.174], [6.594, 9.13, 3.222], [6.504, 10.706, 1.08], [4.315, 6.084, 5.25], [4.349, 7.676, 7.368], [6.534, 9.23, 7.306], [6.612, 10.618, 5.231]]}}, "superlattice_before_relaxing": {"cell_A": [[8.639, 0.0, 0.0], [0.0, 12.218, 0.0], [0.0, 0.0, 34.349]], "symbols": ["Al", "Sb", "Al", "Sb", "Al", "Sb", "Al", "Sb", "Al", "Sb", "Al", "Sb", "Ga", "Sb", "Ga", "Sb", "Al", "Sb", "Al", "Sb", "Ga", "Sb", "Al", "Sb", "Al", "Sb", "Al", "Sb", "Ga", "Sb", "Al", "Sb", "Al", "Sb", "Al", "Sb", "Al", "Sb", "Al", "Sb", "Al", "Sb", "Al", "Sb", "Ga", "Sb", "Ga", "Sb", "Al", "Sb", "Al", "Sb", "Ga", "Sb", "Al", "Sb", "Al", "Sb", "Al", "Sb", "Ga", "Sb", "Al", "Sb", "Zn", "Se", "Zn", "Te", "Zn", "Te", "Zn", "Te", "Zn", "Se", "Zn", "Te", "Zn", "Te", "Zn", "Te", "Zn", "Te", "Zn", "Te", "Mg", "Te", "Zn", "Te", "Zn", "Te", "Zn", "Te", "Zn", "Te", "Zn", "Se", "Zn", "Se", "Zn", "Te", "Zn", "Te", "Zn", "Te", "Zn", "Se", "Zn", "Te", "Zn", "Te", "Zn", "Te", "Zn", "Te", "Zn", "Te", "Mg", "Te", "Zn", "Te", "Zn", "Te", "Zn", "Te", "Zn", "Te", "Zn", "Se"], "positions_A": [[0.002, 0.001, 1.089], [0.002, 1.522, 3.278], [2.162, 3.062, 3.283], [2.162, 4.572, 1.092], [0.001, 0.006, 5.465], [8.639, 1.526, 7.644], [2.162, 3.063, 7.639], [2.16, 4.592, 5.461], [0.003, 6.116, 1.091], [0.0, 7.627, 3.288], [2.163, 9.163, 3.284], [2.16, 10.671, 1.084], [0.003, 6.12, 5.464], [0.008, 7.636, 7.635], [2.163, 9.164, 7.638], [2.166, 10.686, 5.47], [4.318, 12.218, 1.089], [4.318, 1.514, 3.287], [6.478, 3.063, 3.283], [6.478, 4.576, 1.09], [4.316, 0.0, 5.464], [4.32, 1.518, 7.635], [6.477, 3.064, 7.639], [6.48, 4.596, 5.463], [4.317, 6.115, 1.091], [4.32, 7.623, 3.285], [6.477, 9.165, 3.284], [6.48, 10.678, 1.092], [4.317, 6.119, 5.464], [4.313, 7.631, 7.638], [6.477, 9.169, 7.637], [6.472, 10.694, 5.46], [0.002, 0.001, 9.827], [0.002, 1.522, 12.016], [2.162, 3.062, 12.021], [2.162, 4.572, 9.83], [0.001, 0.006, 14.203], [8.639, 1.526, 16.382], [2.162, 3.063, 16.377], [2.16, 4.592, 14.199], [0.003, 6.116, 9.829], [0.0, 7.627, 12.026], [2.163, 9.163, 12.022], [2.16, 10.671, 9.822], [0.003, 6.12, 14.202], [0.008, 7.636, 16.373], [2.163, 9.164, 16.376], [2.166, 10.686, 14.208], [4.318, 12.218, 9.827], [4.318, 1.514, 12.025], [6.478, 3.063, 12.021], [6.478, 4.576, 9.828], [4.316, 0.0, 14.202], [4.32, 1.518, 16.373], [6.477, 3.064, 16.377], [6.48, 4.596, 14.201], [4.317, 6.115, 9.829], [4.32, 7.623, 12.023], [6.477, 9.165, 12.022], [6.48, 10.678, 9.83], [4.317, 6.119, 14.202], [4.313, 7.631, 16.376], [6.477, 9.169, 16.375], [6.472, 10.694, 14.198], [8.623, 0.071, 18.622], [8.621, 1.511, 20.658], [2.048, 2.961, 20.638], [2.12, 4.613, 18.563], [8.556, 12.21, 22.661], [8.608, 1.52, 24.841], [2.114, 3.068, 24.854], [2.122, 4.599, 22.712], [8.623, 6.192, 18.63], [8.622, 7.653, 20.645], [2.045, 9.059, 20.626], [2.124, 10.712, 18.564], [8.637, 6.179, 22.656], [8.637, 7.649, 24.859], [2.146, 9.16, 24.874], [2.054, 10.646, 22.715], [4.318, 12.208, 18.551], [4.329, 1.575, 20.624], [6.586, 2.976, 20.635], [6.516, 4.611, 18.571], [4.453, 12.032, 22.735], [4.316, 1.574, 24.883], [6.486, 3.091, 24.87], [6.509, 4.602, 22.716], [4.333, 6.103, 18.549], [4.333, 7.686, 20.65], [6.594, 9.13, 20.698], [6.504, 10.706, 18.556], [4.315, 6.084, 22.726], [4.349, 7.676, 24.844], [6.534, 9.23, 24.782], [6.612, 10.618, 22.707], [8.623, 0.071, 27.058], [8.621, 1.511, 29.095], [2.048, 2.961, 29.074], [2.12, 4.613, 27.0], [8.556, 12.21, 31.098], [8.608, 1.52, 33.278], [2.114, 3.068, 33.291], [2.122, 4.599, 31.149], [8.623, 6.192, 27.066], [8.622, 7.653, 29.081], [2.045, 9.059, 29.063], [2.124, 10.712, 27.001], [8.637, 6.179, 31.093], [8.637, 7.649, 33.296], [2.146, 9.16, 33.31], [2.054, 10.646, 31.151], [4.318, 12.208, 26.987], [4.329, 1.575, 29.061], [6.586, 2.976, 29.071], [6.516, 4.611, 27.007], [4.453, 12.032, 31.172], [4.316, 1.574, 33.32], [6.486, 3.091, 33.307], [6.509, 4.602, 31.153], [4.333, 6.103, 26.985], [4.333, 7.686, 29.086], [6.594, 9.13, 29.135], [6.504, 10.706, 26.993], [4.315, 6.084, 31.163], [4.349, 7.676, 33.28], [6.534, 9.23, 33.218], [6.612, 10.618, 31.144]]}, "superlattice_after_relaxing": {"cell_A": [[8.639, 0.0, 0.0], [0.0, 12.218, 0.0], [0.0, 0.0, 34.349]], "symbols": ["Al", "Sb", "Al", "Sb", "Al", "Sb", "Al", "Sb", "Al", "Sb", "Al", "Sb", "Ga", "Sb", "Ga", "Sb", "Al", "Sb", "Al", "Sb", "Ga", "Sb", "Al", "Sb", "Al", "Sb", "Al", "Sb", "Ga", "Sb", "Al", "Sb", "Al", "Sb", "Al", "Sb", "Al", "Sb", "Al", "Sb", "Al", "Sb", "Al", "Sb", "Ga", "Sb", "Ga", "Sb", "Al", "Sb", "Al", "Sb", "Ga", "Sb", "Al", "Sb", "Al", "Sb", "Al", "Sb", "Ga", "Sb", "Al", "Sb", "Zn", "Se", "Zn", "Te", "Zn", "Te", "Zn", "Te", "Zn", "Se", "Zn", "Te", "Zn", "Te", "Zn", "Te", "Zn", "Te", "Zn", "Te", "Mg", "Te", "Zn", "Te", "Zn", "Te", "Zn", "Te", "Zn", "Te", "Zn", "Se", "Zn", "Se", "Zn", "Te", "Zn", "Te", "Zn", "Te", "Zn", "Se", "Zn", "Te", "Zn", "Te", "Zn", "Te", "Zn", "Te", "Zn", "Te", "Mg", "Te", "Zn", "Te", "Zn", "Te", "Zn", "Te", "Zn", "Te", "Zn", "Se"], "positions_A": [[-0.004, 0.018, 1.133], [0.005, 1.612, 3.269], [2.165, 3.161, 3.291], [2.16, 4.621, 1.075], [0.004, 0.089, 5.46], [8.642, 1.603, 7.648], [2.163, 3.142, 7.655], [2.16, 4.672, 5.479], [-0.004, 6.137, 1.151], [0.003, 7.72, 3.291], [2.165, 9.259, 3.309], [2.167, 10.726, 1.1], [0.005, 6.204, 5.469], [0.01, 7.715, 7.645], [2.166, 9.242, 7.656], [2.167, 10.767, 5.496], [4.322, 12.258, 1.182], [4.32, 1.608, 3.324], [6.481, 3.153, 3.312], [6.478, 4.622, 1.108], [4.32, 0.078, 5.486], [4.324, 1.6, 7.649], [6.483, 3.143, 7.66], [6.485, 4.677, 5.49], [4.324, 6.149, 1.135], [4.318, 7.71, 3.288], [6.475, 9.255, 3.267], [6.473, 10.722, 1.044], [4.32, 6.199, 5.467], [4.319, 7.712, 7.642], [6.482, 9.251, 7.643], [6.477, 10.771, 5.458], [0.005, 0.08, 9.835], [0.005, 1.594, 12.031], [2.163, 3.139, 12.035], [2.163, 4.651, 9.845], [0.002, 0.092, 14.232], [8.643, 1.567, 16.437], [2.158, 3.092, 16.345], [2.165, 4.676, 14.211], [0.006, 6.195, 9.837], [0.001, 7.704, 12.034], [2.164, 9.24, 12.027], [2.162, 10.751, 9.834], [0.001, 6.197, 14.212], [-0.001, 7.67, 16.407], [2.159, 9.161, 16.287], [2.172, 10.776, 14.201], [4.322, 12.292, 9.83], [4.321, 1.595, 12.015], [6.483, 3.137, 12.031], [6.483, 4.655, 9.845], [4.319, 0.102, 14.196], [4.317, 1.552, 16.394], [6.483, 3.081, 16.332], [6.477, 4.672, 14.206], [4.321, 6.191, 9.83], [4.324, 7.705, 12.017], [6.481, 9.246, 12.039], [6.485, 10.756, 9.842], [4.321, 6.212, 14.2], [4.321, 7.655, 16.409], [6.48, 9.198, 16.354], [6.469, 10.78, 14.22], [8.641, 0.068, 18.562], [8.619, 1.422, 20.668], [2.047, 2.861, 20.641], [2.124, 4.553, 18.581], [8.56, 12.123, 22.656], [8.607, 1.437, 24.834], [2.111, 2.99, 24.847], [2.116, 4.516, 22.7], [8.633, 6.196, 18.546], [8.621, 7.563, 20.642], [2.045, 8.969, 20.599], [2.12, 10.638, 18.537], [8.628, 6.096, 22.649], [8.634, 7.574, 24.846], [2.145, 9.088, 24.853], [2.067, 10.571, 22.685], [4.298, 12.174, 18.446], [4.327, 1.48, 20.59], [6.584, 2.884, 20.62], [6.515, 4.556, 18.554], [4.463, 11.972, 22.724], [4.311, 1.493, 24.881], [6.484, 3.006, 24.859], [6.5, 4.516, 22.698], [4.325, 6.083, 18.484], [4.334, 7.596, 20.648], [6.593, 9.038, 20.709], [6.506, 10.662, 18.597], [4.307, 6.002, 22.726], [4.343, 7.596, 24.843], [6.527, 9.152, 24.767], [6.606, 10.544, 22.702], [8.617, -0.011, 27.048], [8.619, 1.434, 29.078], [2.046, 2.885, 29.06], [2.12, 4.536, 26.987], [8.56, 12.116, 31.063], [8.607, 1.468, 33.23], [2.114, 3.057, 33.355], [2.11, 4.505, 31.141], [8.621, 6.115, 27.049], [8.62, 7.573, 29.067], [2.045, 8.982, 29.055], [2.119, 10.63, 26.988], [8.628, 6.09, 31.07], [8.636, 7.607, 33.259], [2.151, 9.161, 33.378], [2.064, 10.565, 31.146], [4.307, 12.131, 26.992], [4.326, 1.493, 29.072], [6.583, 2.9, 29.059], [6.513, 4.532, 26.993], [4.466, 11.951, 31.183], [4.317, 1.523, 33.325], [6.485, 3.083, 33.381], [6.505, 4.508, 31.151], [4.333, 6.027, 26.988], [4.33, 7.6, 29.097], [6.59, 9.05, 29.113], [6.494, 10.627, 26.977], [4.304, 5.978, 31.165], [4.345, 7.632, 33.253], [6.526, 9.237, 33.253], [6.613, 10.537, 31.112]]}, "run_times": ["r²SCAN+rVV10 relaxation of a strained layer in VASP, 2 runs (32 atoms): 906 to 3,644 s each on 16 vCPUs (AMD EPYC, Intel Xeon).", "r²SCAN and HSE06 levels of a strained layer in VASP, 2 runs (32 atoms): 1,436 to 3,543 s each on 16 vCPUs (AMD EPYC).", "r²SCAN levels of a strained layer, without and with spin–orbit coupling, in VASP, 2 runs (32 atoms): 437 to 1,405 s each on 16 vCPUs (AMD EPYC).", "r²SCAN relaxation of the superlattice in VASP (128 atoms): 3,837 s on 60 vCPUs (AMD EPYC)."]}